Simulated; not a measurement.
{"formula": "AuSn4", "space_group": "Ccce", "property": "relaxed structure and ground state", "method": {"name": "BEEF-vdW", "program": "VASP 6.6.1", "in_general": "The crystal is relaxed with density functional theory in VASP, a plane-wave PAW code, using BEEF-vdW, a nonlocal van der Waals functional that was trained on molecules, solids and surfaces, with spin. DFT starts from a learned potential's guess (PET-MAD or PET-OMat) where that lies near the starting structure, and from the starting structure too where the guess goes far. A few collinear magnetic orders are tried wherever a moment survives, and the relaxation keeps the starting symmetry unless such an order lowers it. All this is at 0 K, for perfectly ordered crystals, without zero-point energy, spin–orbit coupling or a Hubbard U. VASP gives the energies, forces and stresses, and our own optimiser moves the atoms and the cell, with the stress corrected for the finite cutoff."}, "structure": {"origin_choice": 2, "cell": {"a": 6.69, "b": 12.119, "c": 6.731}, "sites": [["Au", "4a", 0, 0.25, 0.25], ["Sn", "16i", 0.1621, 0.1197, 0.5817]], "relaxed_in": "BEEF-vdW", "starting_structure": "a calculated one from the Materials Project", "before_relaxation": {"space_group": "Ccce", "origin_choice": 2, "cell": {"a": 6.494, "b": 11.966, "c": 6.567}, "sites": [["Au", "4a", 0, 0.25, 0.25], ["Sn", "16i", 0.1645, 0.119, 0.5827]]}}, "values": {"volume_Å3_per_atom": 27.28, "density_g_per_cm3": 8.18, "formation_energy_eV_per_atom": -0.032, "band_gap_eV": 0.0, "magnetic_order": "none"}, "measured": ["Measured at an unlisted temperature, in space group Aea2: a = 6.512 Å, b = 6.516 Å and c = 11.707 Å (Journal of the Less Common Metals, 1984; COD 1510307). The relaxed volume is 9.9% larger. The relaxed crystal is more symmetric than the measured one: its cell's shape differs by strains of up to 0.5%, and its atoms are displaced by up to 0.09 Å."], "notes_on_the_results": {"notes": ["Relaxed AuSn₄: space group Ccce, 10 atoms in the primitive cell, 27.28 Å³ per atom, 8.18 g/cm³", "Neighbours: Au has 8 Sn (4 at 2.94 and 4 at 2.98 Å) [square antiprism]. Sn has 2 Au at 2.94 and 2.98 Å and 7 Sn (2 at 3.13 to 3.14 and 5 at 3.52 to 3.56 Å).", "Formation energy: −0.032 eV per atom, from fcc Au (space group Fm-3m) and grey Sn (space group Fd-3m).", "Magnetism: no moments survive from a start with parallel spins.", "Band gap (BEEF-vdW): none, so it is a metal. The density of states at the Fermi level, averaged over about 0.1 eV, is 0.49 per eV per atom."]}, "run_times": {"this_calculation": ["The learned potential PET-MAD, first guess at the structure, which DFT may not use (10 atoms): 12 s on 4 vCPUs (AMD EPYC).", "VASP, BEEF-vdW single point, 2 runs (10 atoms): 1.7 min (3×3×3 k-mesh, spin-polarised, light settings) and 2.7 min (180 k-points) on 16 vCPUs (AMD EPYC).", "The learned potential PET-OMat, finite-difference Hessian to precondition DFT's relaxation (10 atoms): 15 s on 4 vCPUs (AMD EPYC).", "VASP, BEEF-vdW relaxation (10 atoms, 96 k-points, 4 steps): 8.9 min on 16 vCPUs (AMD EPYC).", "VASP, BEEF-vdW single point with band energies (10 atoms, 180 k-points, bands at 100 k-points): 12 min on 16 vCPUs (AMD EPYC).", "Together these used 6.8 vCPU-hours."]}}